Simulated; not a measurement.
{"series": "Selective deposition: HfCl₄ [hafnium tetrachloride], after each inhibitor, on two surfaces. The first is amorphous Si₃N₄ with 4.3 NH₂ and 4.3 NH per nm², and the second is amorphous SiO₂ with 4.1 OH per nm²", "what_changes": "the inhibitor", "about": "These values are gathered from the members' own records, and the series may have further members that aren't given here. A pair of members is compared in the methods that have both. The methods disagree on it if two put it in opposite orders, each by more than any stated margin, and it's otherwise too close to tell if one is within that margin. Signs are counted likewise. A percentage is null where the mean size is within the margin. Agreement between methods doesn't show that they're right.", "quantities": [{"quantity": "the inhibitor's binding energy on the first clean surface less that on the second, in eV, which is negative where the first binds it more strongly", "methods_and_checks": ["Plane-wave PAW DFT, on periodic slabs. Learned potentials quenched any glass and proposed the poses and paths, and r²SCAN+rVV10 refined the lowest, so it gives the structures, bond lengths and charges. The other functionals' energies are single points on those structures, with hybrids only where the slab has a gap. A lower pose or path may exist, and only a few sorts of first reaction were searched. This method's transition states missed our check against measurements: r²SCAN+rVV10 put 18 of 19, mostly of small molecules on silicon and metals, lower against the gas than experiments do, and was off by 0.38 eV on average (76% of their mean size, or 3.7 decades in a rate at 250 °C), and rev-vdW-DF2 by 0.30 eV (59%). A second check judged r²SCAN+rVV10's mean errors by pass marks that we fixed beforehand. Its measurements are mostly of small molecules, and its desorptions mostly of weakly bound ones, near 200 K. The 55 free-energy barriers to desorption from metals were 22% off, mostly too high, which passes, but is no better than guessing one value for all (rev-vdW-DF2 was 30% off, mostly too low, and misses). Without Au and Ag r²SCAN+rVV10's error is 32%, which would miss. The 31 on bare oxides and graphite were 18% off, which passes (rev-vdW-DF2 was 29% off, and misses). The 20 prefactors of desorption were 1.5 decades off, mostly too high, which only just passes, but is no better than guessing one value for all. The 16 free-energy barriers to a first reaction on metals were 26% off, mostly too low, which misses (rev-vdW-DF2 was 26% off, mostly too low, and misses). The 14 free-energy barriers to a layer's decomposition on metals were 51% off, mostly too high, which misses, and is no better than guessing one value for all (rev-vdW-DF2 was 50% off, and misses). The worst was four times too high, in a perfect layer that left its fragments no free site, and 3 more layers gave no value. The 10 chances that a precursor reacts at a collision were 4.2 decades off, too high in 8, which misses, and is no better than guessing one value for all (rev-vdW-DF2 was 4.0 decades off, too high in 8, and misses). About half of those references are our estimates from the dose that saturates a face, whereas the calculation is for its best site. The 12 chances that H₂ or CH₄ reacts at a collision with a metal were 1.6 decades off, too high in 12, which passes (rev-vdW-DF2 was 1.0 decades off, too high in 10, and passes). The 43 full layers' densities were 27% off, which misses. On metals the outcome was right for 42 of 43 molecules that react on heating, and 18 of 27 that leave whole, which misses. Another 5 of its slowest cases hadn't ended. No rate was checked for a precursor of Mo, Ru or Hf, on a native oxide, or for any precursor on a layer. These are calculated steps on ideal slabs, and no forecast of whether or where a film grows, even where the methods agree. A rule that we built on such steps called 22 of 50 published cases of selective deposition rightly (44%), where always saying “no selectivity” gets 25."], "members": [{"member": "AcOH [acetic acid]", "r²SCAN+rVV10": 0.08, "rev-vdW-DF2": 0.11, "optB88-vdW": 0.14, "HSE06-D3(BJ)": 0.07, "ωB97M-V": 0.11}, {"member": "Hacac [acetylacetone (enol)]", "r²SCAN+rVV10": 0.43, "rev-vdW-DF2": 0.4, "optB88-vdW": 0.48, "HSE06-D3(BJ)": 0.43, "ωB97M-V": 0.38}, {"member": "Si(nPr)(OMe)₃ [trimethoxy(propyl)silane]", "r²SCAN+rVV10": 0.5, "rev-vdW-DF2": 0.55, "optB88-vdW": 0.6, "HSE06-D3(BJ)": 0.57, "ωB97M-V": 0.45}, {"member": "SiMe₂(NMe₂)₂ [bis(dimethylamino)dimethylsilane]", "r²SCAN+rVV10": 0.54, "rev-vdW-DF2": 0.57, "optB88-vdW": 0.52, "HSE06-D3(BJ)": 0.47, "ωB97M-V": 0.35}, {"member": "butanal", "r²SCAN+rVV10": 0.47, "rev-vdW-DF2": 0.51, "optB88-vdW": 0.56, "HSE06-D3(BJ)": 0.49, "ωB97M-V": 0.44}]}]}